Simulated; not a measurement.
{"formula": "BaIn3Sn2", "space_group": "C2/m", "property": "optical response and colour of a metal", "method": {"name": "r²SCAN", "program": "dft", "known_error": "In our tests on 21 metals, its reflectance near 633 nm missed the measured one by 4 percentage points in the median, but by 19 to 28 in copper, TiN and AuAl₂, and in an earlier test by 38 in VN."}, "notes": ["The spectrum is that of independent particles, without local fields or spin–orbit coupling. The free electrons' damping isn't calculated, but taken as 0.1 eV. The transitions between bands are smeared by 0.1 eV, and their lifetimes, which would smooth peaks and dips, are left out.", "A reflectance is a flat surface's at normal incidence, and the colour is that of its mirror reflection in daylight. They and ε are means over polarisations. The film is free-standing and has that mean ε, and the sunlight is AM1.5G. The sphere is far smaller than the wavelength, and a value for a range is a mean over photon energy.", "The lowest plasmon is taken as the first energy at which ε₁ rises through zero with an ε₂ under 2, or under 5 if that zero is sharp. The strongest peak of energy loss can lie far higher. Over 8 eV ε₁ often grazes zero, so the plasmon can be many eV wide, and another zero could have counted. Its energy hasn't been tested against measurement.", "The remaining notes are on the crystal's structure and ground state.", "r²SCAN puts grey tin, the reference for Sn, about 0.1 eV per atom too far below white tin, the metal (against the real difference in Mehl et al., arXiv:2010.07168). So a metal's formation energy can be about 0.1 eV too high for each Sn atom, as our fit to measured intermetallics also finds, with a wide scatter. That changes its energy above the hull only where elemental Sn is a competing phase."], "structure": {"cell": {"a": 17.219, "b": 5.348, "c": 9.508, "beta": 121.42}, "sites": [["Ba", "4i", 0.1537, 0, 0.2214], ["In", "4i", 0.0417, 0, 0.7279], ["In", "4i", 0.2734, 0, 0.9768], ["In", "4i", 0.415, 0, 0.5054], ["Sn", "4i", 0.1698, 0, 0.6095], ["Sn", "4i", 0.472, 0, 0.1213]], "relaxed_in": "r²SCAN", "starting_structure": "a calculated one from the Alexandria database"}, "values": {"unscreened_plasma_energy_of_free_electrons_eV": 3.36, "least_unscreened_plasma_energy_over_polarisations_eV": 2.33, "polarisation_of_plasmon_and_onset": "in the direction in which the crystal conducts best", "lowest_plasmon_eV": 10.94, "interband_onset_eV": null, "reflectance_percent": {"450 nm": 62, "550 nm": 63, "633 nm": 63, "650 nm": 63}, "permittivity_at_633_nm": {"ε1": -4.4, "ε2": 29}, "interband_ε2": {"0.5 eV": 47, "0.75 eV": 38, "1 eV": 39, "1.25 eV": 36, "1.5 eV": 33, "2 eV": 28, "3 eV": 16, "5 eV": 4.3}, "plasmonic_quality_−ε1/ε2_at_633_nm": 0.15, "colour_CIELAB": {"L*": 83, "a*": 0, "b*": 1, "C*": 1}, "sunlight_absorbed_by_an_opaque_piece_percent": 38, "daylight_through_a_10_nm_film_percent": 17, "width_of_hyperbolic_range_eV": 0.0, "absorption_of_a_small_sphere_in_water_um2_per_um3": {"400 to 700 nm": 12, "700 to 1350 nm": 3.6}, "mean_interband_ε2_from_800_to_2500_nm": 38}, "ground_state": {"method": "r²SCAN", "program": "dft", "energy_above_hull_meV_per_atom": 32, "magnetic_order": "none"}, "notes_on_the_results": {"notes": ["The free electrons' plasma energy is 3.36 eV (4.4 along b, 3.0 at 4° from c and 2.3 nearly perpendicular to the bc plane). The plasmon is given for light polarised in the direction in which the crystal conducts best. With the transitions between bands, the lowest plasmon lies at 10.94 eV, where that polarisation's ε₁ rises through zero and ε₂, with the free electrons' part, is 0.28.", "For light polarised in the direction in which the crystal conducts best, the ε₂ of the transitions between bands is already over 1 at 0.3 eV, the lowest energy that is looked at, so no onset is given. A clear window, in which it stays under 1 just above the plasmon, is looked for only where the plasmon lies under 5 eV.", "At 633 nm, by axis, ε is −14 + 26i along b, −7.4 + 34i at 46° from c and 8.5 + 28i at 15° from a. Depending on the polarisation, the reflectance runs from 55 to 70%, a contrast of 14 points by the unrounded values.", "The absorption of a small sphere of it in water has no strong, clear peak between 0.5 and 5 eV, but rises to 101 μm² per μm³ by 5 eV. The sphere's plasmon needs ε₁ near −3.5 and a small ε₂.", "From 0.38 eV to 2.50 eV, ε₁ is negative for one polarisation and positive for another. But to count as hyperbolic it has to be larger in size than ε₂ in both, and no such range is 0.05 eV wide. Within that stretch it comes nearest at 1.52 eV, where ε is −15 + 33i along b and 14 + 28i at 4° from a."]}, "run_times": {"this_property": ["r²SCAN single point with independent-particle optics (12 atoms, 189 k-points, 191 bands, k·p interpolation between the k-points): 76 s on 16 vCPUs (AMD EPYC)."]}}